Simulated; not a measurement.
{"formula": "Al5C3N", "space_group": "P6_3mc", "property": "point defect", "of": {"defect": "C on Al's site", "site": ["Al", "2b", "1/3", "2/3", 0.0846]}, "method": {"name": "HSE06 supercell at one k-point, with the atoms held where r²SCAN left them after a search in PBEsol, and corrected for its size", "program": "VASP 6.6.1, with our DFT code for the band gap and the permittivities, and pydefect 0.10.1 for the correction", "known_error": "This sort of defect wasn't checked systematically, but donors' levels deeper than 0.1 eV were 0.3 eV from measured ones on average, and anion vacancies' 0.5 eV."}, "notes": ["Charges from +1 to −1 were calculated, in a supercell of 126 atoms whose images lie 8.7 Å apart. There, at one mean-value k-point, away from Γ, VASP relaxed ten defect structures with PBEsol, and then, with r²SCAN, the best at each charge that the defect held. A relaxation stops, often at its first step in the second functional, once it is predicted to gain under 4 meV more in the first or 8 meV in the second, and that gain is counted. One that runs out of steps may have up to 50 meV left. The size correction (after Kumagai and Oba) uses a static permittivity of 13.8 to 14.4 by axis. Of three sites it is on the one that is lowest at a charge of +1, by 2.87 and 3.25 eV in PBEsol. Its other charges were started only there, and on another site its levels may differ. Of the five sites that Al has, only three were calculated.", "The remaining notes are on the crystal's structure and ground state.", "A real form can lie above another if it is made at high pressure or temperature. DFT can also misrank two forms, as r²SCAN puts rutile above anatase, and hcp Co above bcc.", "The gap in r²SCAN is typically 20 to 30% too narrow, by our tests."], "caution": "Some of these results are doubtful; see the notes after them.", "structure": {"cell": {"a": 3.289, "c": 21.682}, "sites": [["Al", "2a", 0, 0, 0], ["Al", "2a", 0, 0, 0.1883], ["Al", "2b", "1/3", "2/3", 0.0846], ["Al", "2b", "1/3", "2/3", 0.3028], ["Al", "2b", "1/3", "2/3", 0.8946], ["C", "2a", 0, 0, 0.0985], ["C", "2a", 0, 0, 0.3455], ["C", "2b", "1/3", "2/3", 0.9817], ["N", "2b", "1/3", "2/3", 0.218]], "relaxed_in": "r²SCAN", "starting_structure": "a measured one from the Crystallography Open Database"}, "values": {"stable_charges": null, "transition_levels": null}, "ground_state": {"method": "r²SCAN", "program": "our DFT code", "energy_above_hull_meV_per_atom": 55, "magnetic_order": "none"}, "notes_on_the_results": {"notes": ["VASP then ran HSE06 on two of the defect's structures and on the perfect cell, with the atoms held. Those are the states that were stable in r²SCAN or might become so, and the hybrid hasn't tested any other charge. The valence-band top is the perfect cell's highest level, moved by r²SCAN's step from its k-point to the true top, and the gap of 1.6 eV is HSE06's by our DFT code.", "Its levels in HSE06 aren't settled, since not every run finished soundly.", "Counting from the valence-band top, the study from r²SCAN's energies, in the same gap, has (+1/0) shallow, about 0.025 eV from the conduction-band bottom by a hydrogen-like model.", "These further numbers aren't settled. HSE06 has only a state at a charge of +1, and so no level.", "The remaining notes are on the crystal's structure and ground state.", "Another structure of this formula, one from the Materials Project in space group P6_3/mmc, lies 9 meV per atom below the crystal."]}, "run_times": {"this_property": ["Our DFT code, r²SCAN single point (18 atoms, 98 k-points): 10 s on 4 vCPUs (AMD EPYC).", "Our DFT code, HSE06 single point (18 atoms, 128 k-points): 36 s on 16 vCPUs (AMD EPYC).", "Our DFT code, r²SCAN single point with band energies (18 atoms, 162 k-points, bands at 4 k-points): 32 s on 4 vCPUs (Intel Xeon).", "Our DFT code, r²SCAN DFPT Γ-point phonons, permittivity and Born charges with their ground state (18 atoms, 128 k-points, further k-points of its own for the field's response): 39 s on 16 vCPUs (AMD EPYC).", "pydefect, finite-size charge corrections, 13 runs: 2 to 5 s each on 4 vCPUs, summing to 35 s.", "Its runs, timed or not, include those on the perfect crystal, and the semilocal search for the defect's structures."]}}